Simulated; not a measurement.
{"formula": "Li3Ca2TaO6", "space_group": "C2/m", "property": "orbital make-up of the electronic states", "method": {"name": "r²SCAN, with Löwdin's projections of the states", "program": "our DFT code", "known_error": "In our tests on 61 crystals, our DFT code and VASP agreed within 0.05 eV on a centre and 1 point on a share nine times in ten, but another choice of orbitals often changes a share by 10 to 60% of itself, and typically moves a centre by 0.1 eV, or by 0.3 for an early metal's d and 0.7 for a metal's p."}, "notes": ["Our DFT code projects the states on free atoms' orbitals, made orthogonal by Löwdin's method, and our own script averages over energy, so counts and shares are approximate.", "A shell's centre is the mean energy of the middle 80% of its filled states, over all its element's atoms, and its marks are the means around their 10% and 90% points. Its count includes its share of the bonds, so a formally empty shell has one too.", "What a shell has below the lowest energy that is counted, as in the 2s bands of N, O and F, is left out, so its count can be short.", "Energies are from the valence-band top, and states are counted down to −12 eV. A shell may have gaps between its marks, so its centre is a mean and needn't be a level. Weight in a distant band can pull a mark far out, and the centre too.", "The shares of the highest filled and the lowest empty state are means over any states that are degenerate with them. Those within 0.3 eV can differ, since a flatter band nearby can outweigh that state.", "The rest of the states lies in shells that aren't named, such as most elements' outer s, or in no orbital, as between the atoms. Most metals' empty p shells aren't projected on, so their neighbours' counts and shares take in part of that weight.", "The empty d shell of Ca is projected on for the shares, and not for the counts.", "The d shell of Ca is wide enough to take in part of the neighbours' states, so its weight in the filled states can be too high.", "These states are calculated without spin–orbit coupling, which would split Ta 5d.", "The remaining notes are on the crystal's structure and ground state.", "In a wide-gap oxide of Ti, V, Nb, Ta, Mo or W, the gap in r²SCAN is typically 0 to 15% below the measured edge of absorption, by our tests."], "structure": {"cell": {"a": 5.557, "b": 10.012, "c": 5.202, "beta": 108.53}, "sites": [["Li", "2a", 0, 0, 0], ["Li", "4g", 0, 0.371, 0], ["Ca", "4h", 0, 0.17, 0.5], ["Ta", "2d", 0, 0.5, 0.5], ["O", "4i", 0.2717, 0, 0.7317], ["O", "8j", 0.2131, 0.3576, 0.7344]], "relaxed_in": "r²SCAN", "starting_structure": "a calculated one from the Alexandria database"}, "values": {"filled_shells": {"Ta 5d": {"electrons_per_atom": 2.4, "centre_eV": -3.11, "lower_mark_eV": -3.5, "upper_mark_eV": -2.5}, "O 2p": {"electrons_per_atom": 5.2, "centre_eV": -1.57, "lower_mark_eV": -3.3, "upper_mark_eV": -0.3}}, "shares_within_0.3_eV_of_the_valence_band_top_percent": {"O 2p": 96, "Ca 3d": 1, "the rest": 2}, "shares_within_0.3_eV_of_the_conduction_band_bottom_percent": {"Ta 5d": 57, "O 2p": 21, "Ca 3d": 16, "the rest": 7}, "shares_of_the_highest_filled_state_percent": {"O 2p": 98, "the rest": 2}, "shares_of_the_lowest_empty_state_percent": {"Ta 5d": 53, "Ca 3d": 20, "O 2p": 17, "the rest": 10}}, "ground_state": {"method": "r²SCAN", "program": "our DFT code", "energy_above_hull_meV_per_atom": 40, "magnetic_order": "none"}, "run_times": {"this_property": ["Our DFT code, r²SCAN single point with density of states, 2 runs (12 atoms, 180 k-points, 1,584-point k-mesh for the density of states): 29 to 36 s each on 16 vCPUs (Intel Xeon).", "Of these, the runs added for the analysis of the shells (methods run: r²SCAN) used 7.7 vCPU-minutes.", "Of these, the runs added for the analysis of the band edges (methods run: r²SCAN) used 9.6 vCPU-minutes.", "A calculation may also rest on runs that weren't added for it."]}}